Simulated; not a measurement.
{"formula": "Mn2FeAl", "space_group": "P4mm", "property": "magnetocrystalline anisotropy and orbital moments", "method": {"name": "r²SCAN with spin–orbit coupling, in the projected form, by second variation, summed by tetrahedra", "program": "dft", "known_error": "On 20 ferromagnetic metals in our tests, given their measured structures and orders, it had the measured easy direction for 16 and the anisotropy constant within a factor of two for 10, but another order can reverse its sign. r²SCAN has no unique form for spins that can tilt. On 60 random magnets with small cells, in the DFT code but with smearing, older PAW data and coarser k-meshes, the spin–orbit part in its multicollinear form, which we trust less, differed from the projected form's by a median of 21%, and had the other sign for 6. In the projected form, second variation came within 10% of self-consistent runs for 56 of the 58 of those that had both."}, "notes": ["These values belong to the calculated collinear order, which may well not be the real one, and another order would have others.", "The anisotropy is for 0 K, and includes the dipolar energy. We haven't tested the orbital moments against measurements.", "The remaining notes are on the crystal's structure and ground state.", "r²SCAN puts the magnetic metals Cr, Fe and Co too low in energy beside many of their compounds, so one that has been made can seem unstable, most of all where that element is among its competing phases.", "r²SCAN can give a metal moments that are too large, or that the real one lacks, and can choose the wrong order.", "r²SCAN's large moments on Mn made several metals' volumes over 5% too large in our tests."], "structure": {"cell": {"a": 2.711, "c": 7.301}, "sites": [["Mn", "1a", 0, 0, 0], ["Mn", "1b", 0.5, 0.5, 0.2546], ["Fe", "1a", 0, 0, 0.5091], ["Al", "1b", 0.5, 0.5, 0.7524]], "relaxed_in": "r²SCAN", "starting_structure": "a calculated one from the Alexandria database"}, "values": {"anisotropy_constant_MJ_per_m3": -0.69, "anisotropy_energy_meV_per_magnetic_atom": -0.077, "easy_plane_at_right_angles_to": "c", "direction_is_clear_of_the_k_point_error": true, "field_that_turns_it_out_of_the_plane_T": 2.5, "spin_magnetisation_T": 0.68, "orbital_moments_μB": {"spins along c": {"Mn1": 0.015, "Mn2": 0.003, "Fe": 0.052}, "spins along a": {"Mn1": 0.01, "Mn2": 0.008, "Fe": 0.056}}}, "ground_state": {"method": "r²SCAN", "program": "dft", "energy_above_hull_meV_per_atom": 76, "magnetic_order": "ferrimagnetic"}, "notes_on_the_results": {"notes": ["In the calculated order, spins are opposed in all of the Mn1–Mn2 pairs at 2.67 Å and in none of the Fe–Fe pairs at 2.71 Å. An element's sites are numbered as they come in the structure. The real crystal's pattern can be another.", "Spin–orbit coupling is added to the collinear state by second variation. In r²SCAN the spin moments within atomic spheres are Mn1 −3.16, Mn2 3.62, Fe 2.77 μB. The magnetic atoms are taken to be those of Mn1, Mn2 and Fe.", "The spins lie in the plane at right angles to c. Along c they cost 0.077 meV per magnetic atom more, so K = −0.69 MJ/m³, to within about 0.05 from the k-points and how they are summed.", "In meV per magnetic atom, the energy along a less that along c is made of +0.078 from spin–orbit coupling in second variation with smearing, +0.000 from removing the smearing and −0.155 from the dipolar fields between the atoms (without a sample's shape). Half the change in each element's spin–orbit energy is Mn +0.089, Fe −0.010, Al −0.001. That splits what two elements cause together equally between them, and would add up to the first part if second order were exact.", "Orbital moments are means over a site's atoms, projected on orthogonalised (Löwdin) atomic orbitals, in second variation, and positive where parallel to the atom's spin.", "As a magnet it has no easy axis, and so no magnetic hardness.", "The dipolar part is summed over the spin density of the run without spin–orbit coupling. It leaves out each atom's field on itself, taking an atom to be all the points that lie nearest to it. With touching spheres as the atoms, it would be −0.154 meV per magnetic atom, in place of −0.155.", "In its projected form, r²SCAN sees the spin density only along the direction that is being tested, so a tilt of the spins away from that direction has no exchange field.", "The finest k-mesh has 7,840 points. The directions' energies are summed on it by tetrahedra, which have no smearing but converge more slowly with the k-mesh. The density, the spin and orbital moments and the elements' shares have a Gaussian smearing of 0.1 eV. The PAW data and the cutoff, of 561 eV, are the defaults of the DFT code."]}, "run_times": {"this_property": ["r²SCAN single point (4 atoms, 980 k-points, spin-polarised): 14 s on 4 vCPUs (Intel Xeon).", "NumPy and SciPy, dipolar sum over the spin density: 2 s on 4 vCPUs (Intel Xeon).", "r²SCAN single point with force-theorem magnetic anisotropy, continued from the converged state (4 atoms, 980 k-points, 7,840-point k-mesh for the non-self-consistent bands, spin-polarised): 1.8 min on 4 vCPUs (Intel Xeon).", "Together these used 8.1 vCPU-minutes."]}}